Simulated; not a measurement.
{"formula": "LiEu4(CN2)3I3", "space_group": "P6_3/mmc", "property": "band gap and magnetic moments under pressure", "method": {"name": "r²SCAN, from cells of slightly less and more volume with the shape and atoms relaxed, at 0 K", "program": "dft", "known_error": "In our tests of r²SCAN on nine mostly stiff crystals without moments, the gap's dE/d ln V was on average 1.0 eV from the measured one and its dE/dP 7 meV per GPa, though a soft crystal's error per GPa can be many times that, and those tests say nothing of a magnet's slopes."}, "notes": ["The remaining notes are on the crystal's structure and ground state.", "r²SCAN can make the volume of a compound of divalent Eu 5% too small.", "r²SCAN puts europium's filled 4f states too high, so the real gap may be much wider than r²SCAN's.", "The ground state's band edges weren't searched for again with spin–orbit coupling, so its gap with that may be too wide. The ground state's two gaps alone don't show whether spin–orbit coupling has inverted the bands.", "With spin–orbit coupling a gap in r²SCAN is usually too narrow, unless the bands are inverted, so it needn't be nearer the real one than the gap without.", "r²SCAN can choose the wrong magnetic order, or give one to a crystal that really has none."], "caution": "Some of these results are doubtful; see the notes after them.", "structure": {"cell": {"a": 10.698, "c": 6.769}, "sites": [["Li", "2a", 0, 0, 0], ["Eu", "2c", "1/3", "2/3", 0.25], ["Eu", "6h", 0.7868, 0.5736, 0.25], ["C", "6g", 0.5, 0, 0], ["N", "12k", 0.4342, 0.8684, 0.5241], ["I", "6h", 0.1309, 0.2618, 0.25]], "relaxed_in": "r²SCAN", "starting_structure": "a measured one from the Crystallography Open Database"}, "values": {"gap_slope_with_pressure_meV_per_GPa": -25.2, "gap_slope_with_log_volume_eV": 1.16, "least_direct_gap_slope_with_log_volume_eV": 1.16, "log_moment_slope_with_log_volume": 0.01, "hydrostatic_bulk_modulus_GPa": 45.9}, "ground_state": {"method": "r²SCAN", "program": "dft", "energy_above_hull_meV_per_atom": 0, "band_gap_eV": 0.47, "band_gap_with_spin_orbit_eV": 0.27, "magnetic_order": "ferromagnetic"}, "notes_on_the_results": {"notes": ["With 2% less and more volume (steps of 0.02 in ln V), and the shape and atoms relaxed, in the same magnetic order, the pressure changes by +0.96 and −0.88 GPa, which is a bulk modulus of 45.9 GPa. Each 1% of volume changes a by 0.26% and c by 0.48%.", "The r²SCAN gap changes by −22 meV when squeezed and by +25 meV when stretched, so dE/d ln V is 1.16 eV and dE/dP is −25.2 meV per GPa.", "The gap stays direct, so the least direct gap has nearly the same slope.", "The integral of the spin density's size, which is 1.68 μB per atom, changes by −0.02% when squeezed and by +0.01% when stretched, so d ln m/d ln V is 0.01. The net moment doesn't change.", "Spin–orbit coupling may invert the bands, and these values, which leave it out, could then be far off."]}, "run_times": {"this_property": ["r²SCAN relaxation in a fixed cell, 5 runs (34 atoms, 96 k-points, spin-polarised): from 50 s (1 step) to 1.9 min (4 steps) on 16 vCPUs (AMD EPYC), summing to 6.4 min.", "r²SCAN single point with band energies, 3 runs (34 atoms, 96 k-points, bands at 27 k-points, spin-polarised): 61 to 68 s each on 16 vCPUs (AMD EPYC), summing to 3.2 min.", "Together these used 2.6 vCPU-hours."]}}